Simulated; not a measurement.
{"material": "amorphous SiO₂/largely crystalline HfO₂ with an oxide layer of 75% La and 25% Hg", "family": "dipole layers between amorphous silica and largely crystalline hafnia", "design": {"dopant": "La", "codopant": "Hg", "share": 25}, "added_cations_1e14_per_cm2": {"Hg": 1.81, "La": 5.44}, "method": "Learned potentials made this structure. NEP89 quenched the two films, and PET-MAD relaxed them, and then, with every mass set to 25 u, melted the middle of the stack at 5000 K, held it at 3200 K for 4.5 ps, cooled it to 1400 K in 9 ps and then to 100 K, and relaxed it. r²SCAN at 500 eV (PAW, Γ point, dipole correction) then relaxed it for up to 12 steps, towards 0.12 eV/Å. Atoms tagged 0 stayed where the potentials put them, and those tagged 2 moved as one body. The undoped stacks' and crystalline oxides' values were calculated beforehand in the DFT code, with the same PAW files. A threshold shift is the vacuum step of a blank, which is the same stack with a layer of HfO₂, less this stack's.", "check_against_measurements": "This method missed its check: for six elements, differences between mean shifts were 0.32 V off, where 0.25 was allowed and predicting no change gives 0.44. That supports a large change's direction, and not its size. The other quantities are unchecked. No measured shift was compared for Hg.", "limits": "There is no silicon channel, gate metal or fixed charge, and the layer was put at the interface by hand. The potentials have no explicit long-range electrostatics. PET-MAD's energies favour large dipoles more than r²SCAN's do, so it probably exaggerates differences between layers. The slab's free faces can set its gap. The melt's height is fixed by an assumed volume for each oxide, which the added thickness mostly repeats.", "note": "This is one small glass. Its step scatters from glass to glass by 0.6 to 1.2 V, depending on the layer, so only the mean of many is a prediction. A state's shares are as the DFT code divides it among the atoms, and another division would give other shares.", "zero_of_the_shifts": "The blank only adds HfO₂ to HfO₂, which should shift nothing, yet its vacuum step lies 0.26 ± 0.05 V from that of the stack with no layer, for an unknown cause. So the zero of these shifts is unsure by about that much, and those from the blank were mostly more negative than the measured ones.", "threshold_shift_of_all_cells_V": {"mean": -0.756, "standard_error": 0.068, "cells": 102, "mean_from_the_stack_with_no_layer": -0.483}, "r2SCAN": {"vacuum_step_hafnia_less_silica_eV": -0.91, "slab_gap_eV": 2.145, "highest_filled_state_shares": {"O": 0.93, "Si": 0.01, "Hf": 0.05, "La": 0.02, "Hg": 0.0}, "lowest_empty_state_shares": {"O": 0.49, "Si": 0.02, "Hf": 0.04, "La": 0.05, "Hg": 0.4}, "threshold_shift_V": -1.014, "largest_force_left_eV_per_angstrom": 1.352, "dopants": {"Hg": {"effective_coordination_number": 2.03, "oxygen_bond_angstrom": 2.051, "share_of_its_oxygens_on_Si": 0.75, "share_of_its_oxygens_on_Hf": 0.25}, "La": {"effective_coordination_number": 5.62, "oxygen_bond_angstrom": 2.446, "share_of_its_oxygens_on_Si": 0.37, "share_of_its_oxygens_on_Hf": 0.67}}, "Si_O_Si_bridges": 43, "oxygens_on_one_Si": 10, "O_O_bonds": 0}, "structure_from_the_learned_potentials": {"cell_angstrom": [10.5, 10.5, 29.0], "elements": "O O O O O Si O Si O O O O Si O Si O Si O Si O O O O Si O Si Si Si O Si O O O Si O Si Si O Si Si O O Si O O Si O Si O O O O O O O Si Si O O O O Si O O O O O O Si O O Si O O O O Hf O Hf Hf Hf Hf O O O O O O O Hf O O O O O O Hf O Hf Hf O O O O O O Hf O O O O Hf O Hf O O O Hf O Hf O O O O Hf O O O O O Hf Hf Hf O O Hf Hf O O Hf O Hf Hf Hf La La La Hg O O O O Hg O La La O O O La O O O", "tags": "1110100010101001100111111110100100011111110100100011001110100000010000101121112222212122212111212212111121221121212122222211221222121111121121121111111111111111111", "positions_angstrom": [[1.306, 7.344, 12.332], [2.441, 7.847, 9.872], [6.487, 5.867, 12.041], [7.817, 4.798, 7.878], [0.015, 3.728, 11.959], [1.522, 1.25, 6.127], [5.402, 3.393, 7.621], [4.64, 0.647, 6.258], [9.664, 8.558, 13.939], [2.52, 8.545, 5.307], [4.982, 10.402, 10.608], [1.077, 5.396, 6.608], [4.298, 0.596, 9.315], [9.558, 6.74, 7.839], [8.636, 4.002, 6.722], [9.681, 0.954, 9.42], [3.094, 5.055, 14.918], [3.071, 0.876, 6.013], [10.462, 2.067, 8.481], [4.346, 5.572, 18.229], [4.271, 0.818, 13.107], [7.755, 6.724, 9.872], [4.082, 4.626, 9.683], [9.299, 4.56, 11.318], [0.824, 1.259, 11.445], [1.7, 8.432, 11.261], [4.263, 10.078, 12.104], [1.106, 8.886, 6.025], [9.254, 7.053, 16.226], [4.436, 5.568, 5.626], [0.708, 10.421, 5.564], [0.776, 2.997, 9.558], [4.964, 9.688, 5.625], [10.241, 6.297, 6.42], [1.336, 2.779, 5.522], [8.6, 9.353, 13.032], [6.544, 4.238, 12.332], [9.073, 0.035, 11.927], [3.984, 3.386, 10.744], [10.255, 0.216, 10.803], [2.573, 3.316, 11.528], [9.56, 4.927, 9.781], [2.011, 4.146, 6.154], [0.413, 9.272, 10.607], [1.316, 8.785, 7.651], [4.153, 4.334, 8.106], [0.234, 1.629, 14.185], [5.995, 3.208, 6.097], [0.04, 7.7, 5.642], [4.352, 5.691, 7.247], [2.731, 9.563, 11.832], [7.774, 8.28, 12.092], [7.597, 3.036, 5.991], [9.241, 5.176, 5.752], [2.925, 10.295, 9.039], [1.109, 2.807, 11.125], [7.721, 6.807, 11.514], [9.753, 3.099, 7.463], [5.091, 8.808, 12.702], [5.626, 4.54, 5.232], [3.855, 8.33, 7.546], [4.02, 8.399, 5.916], [4.667, 7.1, 5.18], [5.421, 1.825, 5.493], [1.115, 1.322, 7.672], [4.011, 2.114, 9.765], [2.792, 3.655, 7.507], [5.012, 0.698, 7.843], [2.661, 8.774, 8.568], [3.067, 4.83, 5.112], [5.238, 3.51, 11.734], [8.626, 5.834, 8.808], [4.339, 8.201, 18.104], [2.066, 3.784, 14.985], [2.284, 2.073, 23.886], [7.819, 10.262, 14.126], [4.048, 9.5, 19.71], [5.854, 5.651, 20.286], [7.534, 8.47, 23.46], [2.282, 5.884, 22.364], [0.533, 8.472, 23.462], [0.534, 3.22, 23.462], [7.534, 6.997, 22.072], [9.208, 0.394, 20.229], [0.533, 9.722, 21.877], [0.221, 8.342, 17.943], [0.534, 1.749, 22.072], [5.784, 7.325, 23.886], [0.534, 4.472, 21.879], [5.83, 6.965, 18.692], [9.281, 9.764, 23.833], [5.826, 8.361, 20.149], [2.343, 0.402, 20.226], [2.272, 8.441, 19.758], [9.282, 2.073, 23.885], [9.316, 3.122, 19.959], [4.034, 8.47, 23.463], [7.532, 1.748, 22.071], [5.748, 1.679, 18.413], [5.783, 5.884, 22.364], [9.551, 4.03, 15.114], [2.293, 5.585, 20.18], [5.795, 3.128, 19.923], [4.011, 2.855, 18.183], [2.283, 7.324, 23.888], [9.266, 8.328, 19.967], [5.782, 0.635, 22.361], [9.283, 7.323, 23.887], [5.823, 0.403, 20.172], [0.491, 0.428, 18.388], [4.031, 4.47, 21.88], [0.514, 9.451, 19.724], [7.533, 9.721, 21.876], [0.536, 4.298, 19.699], [4.031, 9.72, 21.878], [2.164, 1.503, 16.41], [2.281, 9.765, 23.836], [2.282, 0.635, 22.362], [0.534, 6.998, 22.073], [9.283, 0.636, 22.36], [5.783, 2.074, 23.886], [5.782, 4.516, 23.838], [7.598, 0.311, 18.173], [9.215, 5.65, 20.193], [7.533, 3.22, 23.462], [4.033, 1.748, 22.073], [2.269, 6.305, 15.582], [4.033, 6.997, 22.076], [7.531, 4.471, 21.879], [2.28, 4.515, 23.839], [7.556, 4.252, 19.764], [9.283, 5.884, 22.363], [7.552, 9.514, 19.765], [4.06, 0.372, 18.228], [9.341, 1.412, 16.389], [2.311, 1.603, 18.475], [4.007, 4.25, 19.715], [9.283, 4.514, 23.835], [2.214, 3.108, 19.886], [0.513, 2.674, 15.826], [5.784, 9.766, 23.835], [9.269, 1.658, 18.487], [9.274, 6.896, 18.369], [4.033, 3.22, 23.463], [6.807, 4.175, 16.17], [0.03, 6.329, 14.446], [8.938, 9.448, 16.227], [4.081, 7.117, 12.959], [0.487, 2.936, 17.983], [6.808, 3.78, 13.826], [7.917, 3.696, 11.521], [9.045, 5.973, 12.11], [5.733, 8.313, 15.438], [7.51, 8.164, 18.12], [2.333, 6.917, 17.951], [3.951, 2.017, 15.068], [7.436, 5.579, 18.151], [0.35, 5.593, 18.181], [4.507, 4.502, 15.506], [8.707, 2.018, 13.805], [3.297, 5.346, 13.321], [7.561, 2.936, 18.138], [5.88, 2.05, 16.336]]}, "structure_after_r2SCAN": {"cell_angstrom": [10.5, 10.5, 29.0], "elements": "O O O O O Si O Si O O O O Si O Si O Si O Si O O O O Si O Si Si Si O Si O O O Si O Si Si O Si Si O O Si O O Si O Si O O O O O O O Si Si O O O O Si O O O O O O Si O O Si O O O O Hf O Hf Hf Hf Hf O O O O O O O Hf O O O O O O Hf O Hf Hf O O O O O O Hf O O O O Hf O Hf O O O Hf O Hf O O O O Hf O O O O O Hf Hf Hf O O Hf Hf O O Hf O Hf Hf Hf La La La Hg O O O O Hg O La La O O O La O O O", "tags": "1110100010101001100111111110100100011111110100100011001110100000010000101121112222212122212111212212111121221121212122222211221222121111121121121111111111111111111", "positions_angstrom": [[1.307, 7.324, 12.195], [2.464, 7.872, 9.879], [6.516, 5.836, 11.961], [7.817, 4.798, 7.878], [0.04, 3.773, 11.937], [1.522, 1.25, 6.127], [5.402, 3.393, 7.621], [4.64, 0.647, 6.258], [9.931, 8.82, 13.65], [2.52, 8.545, 5.307], [4.988, 10.334, 10.572], [1.077, 5.396, 6.608], [4.292, 0.586, 9.299], [9.558, 6.74, 7.839], [8.636, 4.002, 6.722], [9.636, 0.965, 9.406], [3.358, 5.338, 14.386], [3.071, 0.876, 6.013], [10.462, 2.067, 8.481], [5.111, 5.86, 17.68], [4.13, 1.274, 12.737], [7.766, 6.757, 9.847], [4.056, 4.619, 9.678], [9.335, 4.55, 11.236], [0.775, 1.257, 11.42], [1.725, 8.488, 11.224], [4.236, 10.309, 12.09], [1.106, 8.886, 6.025], [9.765, 7.21, 15.856], [4.436, 5.568, 5.626], [0.708, 10.421, 5.564], [0.774, 2.994, 9.561], [4.964, 9.688, 5.625], [10.241, 6.297, 6.42], [1.336, 2.779, 5.522], [8.595, 9.343, 12.956], [6.584, 4.2, 12.146], [8.938, 0.066, 11.887], [3.953, 3.369, 10.718], [10.188, 0.246, 10.793], [2.568, 3.325, 11.542], [9.634, 4.971, 9.73], [2.011, 4.146, 6.154], [0.404, 9.318, 10.641], [1.316, 8.785, 7.651], [4.153, 4.334, 8.106], [0.402, 1.824, 13.88], [5.995, 3.208, 6.097], [0.04, 7.7, 5.642], [4.352, 5.691, 7.247], [2.788, 9.547, 11.88], [7.711, 8.222, 12.15], [7.597, 3.036, 5.991], [9.241, 5.176, 5.752], [2.91, 10.297, 9.036], [1.11, 2.801, 11.13], [7.755, 6.779, 11.475], [9.753, 3.099, 7.463], [5.115, 9.372, 13.192], [5.626, 4.54, 5.232], [3.855, 8.33, 7.546], [4.02, 8.399, 5.916], [4.667, 7.1, 5.18], [5.421, 1.825, 5.493], [1.115, 1.322, 7.672], [3.977, 2.088, 9.76], [2.792, 3.655, 7.507], [5.012, 0.698, 7.843], [2.661, 8.774, 8.568], [3.067, 4.83, 5.112], [5.284, 3.451, 11.615], [8.626, 5.834, 8.808], [5.249, 8.551, 17.137], [2.013, 4.369, 14.428], [2.941, 2.353, 23.381], [7.76, 10.037, 14.208], [4.7, 9.87, 19.196], [6.507, 5.925, 19.78], [8.191, 8.751, 22.954], [2.939, 6.165, 21.858], [1.19, 8.752, 22.956], [1.191, 3.501, 22.956], [8.191, 7.278, 21.566], [9.883, 0.626, 19.735], [1.19, 10.003, 21.371], [0.933, 8.49, 17.443], [1.191, 2.03, 21.566], [6.442, 7.606, 23.38], [1.191, 4.752, 21.373], [6.55, 7.205, 18.199], [9.938, 10.045, 23.327], [6.364, 8.639, 19.554], [2.992, 0.664, 19.665], [3.047, 8.72, 19.083], [9.939, 2.353, 23.38], [9.927, 3.372, 19.551], [4.691, 8.751, 22.957], [8.189, 2.028, 21.566], [6.412, 1.929, 17.967], [6.44, 6.164, 21.858], [9.539, 4.08, 14.895], [2.99, 5.857, 19.616], [6.419, 3.395, 19.436], [4.663, 3.127, 17.631], [2.94, 7.604, 23.382], [9.961, 8.594, 19.452], [6.439, 0.915, 21.855], [9.94, 7.604, 23.381], [6.416, 0.67, 19.661], [1.068, 0.57, 17.812], [4.688, 4.751, 21.375], [1.215, 9.696, 19.236], [8.19, 10.002, 21.37], [1.172, 4.529, 19.235], [4.688, 10.001, 21.372], [2.612, 1.944, 15.886], [2.938, 10.046, 23.33], [2.94, 0.916, 21.856], [1.191, 7.279, 21.567], [9.94, 0.916, 21.855], [6.44, 2.355, 23.38], [6.44, 4.796, 23.332], [8.187, 0.574, 17.779], [9.881, 5.896, 19.684], [8.19, 3.5, 22.956], [4.69, 2.029, 21.567], [2.754, 6.702, 15.048], [4.69, 7.277, 21.57], [8.188, 4.752, 21.373], [2.937, 4.796, 23.333], [8.191, 4.496, 19.337], [9.94, 6.165, 21.857], [8.204, 9.749, 19.299], [4.681, 0.646, 17.632], [9.811, 1.611, 16.05], [2.92, 1.927, 17.941], [4.656, 4.53, 19.223], [9.94, 4.794, 23.329], [2.872, 3.364, 19.375], [0.874, 2.937, 15.347], [6.441, 10.046, 23.329], [9.874, 1.91, 18.106], [9.944, 7.085, 17.935], [4.69, 3.5, 22.957], [7.314, 4.507, 15.875], [0.358, 6.357, 14.073], [10.03, 9.66, 15.929], [4.491, 7.446, 12.862], [1.04, 3.128, 17.587], [6.854, 3.718, 13.64], [7.936, 3.7, 11.325], [9.072, 5.957, 12.055], [6.259, 9.314, 15.562], [8.193, 8.42, 17.662], [2.988, 7.093, 17.407], [4.559, 2.334, 14.749], [8.095, 5.843, 17.722], [1.016, 5.789, 17.67], [4.642, 4.669, 15.102], [8.695, 2.019, 13.912], [3.746, 5.609, 12.822], [8.174, 3.202, 17.692], [6.647, 2.161, 15.851]]}, "run_times": ["melt and quench of 2 cells with the learned potential PET-MAD, 64 runs (163 atoms): 2,840 to 6,545 s each on 4 vCPUs (AMD EPYC, Intel Xeon).", "r²SCAN relaxation, 112 runs (163 atoms): 130 to 1,193 s each on 16 vCPUs (AMD EPYC, Intel Xeon).", "HSE06 single point, 4 runs (163 atoms): 837 to 1,008 s each on 16 vCPUs (Intel Xeon)."]}